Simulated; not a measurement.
{"formula": "MgZr5N6", "space_group": "C2/m", "property": "optical response and colour of a metal", "method": {"name": "r²SCAN", "program": "dft", "known_error": "In our tests on 21 metals, its reflectance near 633 nm missed the measured one by 4 percentage points in the median, but by 19 to 28 in copper, TiN and AuAl₂, and in an earlier test by 38 in VN."}, "notes": ["The spectrum is that of independent particles, without local fields or spin–orbit coupling. The free electrons' damping isn't calculated, but taken as 0.1 eV. The transitions between bands are smeared by 0.1 eV, and their lifetimes, which would smooth peaks and dips, are left out.", "A reflectance is a flat surface's at normal incidence, and the colour is that of its mirror reflection in daylight. They and ε are means over polarisations. The film is free-standing and has that mean ε, and the sunlight is AM1.5G. The sphere is far smaller than the wavelength, and a value for a range is a mean over photon energy.", "The lowest plasmon is taken as the first energy at which ε₁ rises through zero with an ε₂ under 2, or under 5 if that zero is sharp. The strongest peak of energy loss can lie far higher."], "values": {"unscreened_plasma_energy_of_free_electrons_eV": 5.71, "least_unscreened_plasma_energy_over_polarisations_eV": 4.72, "polarisation_of_plasmon_and_onset": "in the direction in which the crystal conducts best", "lowest_plasmon_eV": 2.73, "interband_onset_eV": null, "width_of_clear_window_above_plasmon_eV": 0.04, "reflectance_percent": {"450 nm": 16, "550 nm": 74, "633 nm": 82, "650 nm": 83}, "permittivity_at_633_nm": {"ε1": -9.3, "ε2": 3.5}, "interband_ε2": {"0.5 eV": 4.6, "0.75 eV": 22, "1 eV": 46, "1.25 eV": 24, "1.5 eV": 9.4, "2 eV": 2.9, "3 eV": 2.0, "5 eV": 4.1}, "plasmonic_quality_−ε1/ε2_at_633_nm": 2.7, "colour_CIELAB": {"L*": 88, "a*": -9, "b*": 52, "C*": 53}, "sunlight_absorbed_by_an_opaque_piece_percent": 30, "daylight_through_a_10_nm_film_percent": 70, "width_of_hyperbolic_range_eV": 0.0, "absorption_of_a_small_sphere_in_water_um2_per_um3": {"400 to 700 nm": 48, "700 to 1350 nm": 3.0}, "mean_interband_ε2_from_800_to_2500_nm": 24}, "structure": {"cell": {"a": 5.576, "b": 9.67, "c": 5.575, "beta": 109.55}, "sites": [["Mg", "2a", 0, 0, 0], ["Zr", "2d", 0, 0.5, 0.5], ["Zr", "4g", 0, 0.3342, 0], ["Zr", "4h", 0, 0.1628, 0.5], ["N", "4i", 0.2463, 0, 0.7557], ["N", "8j", 0.2479, 0.1648, 0.2499]], "relaxed_in": "r²SCAN", "starting_structure": "a calculated one from the Alexandria database"}, "ground_state": {"method": "r²SCAN", "program": "dft", "energy_above_hull_meV_per_atom": 17, "magnetic_order": "none"}, "notes_on_the_results": {"notes": ["The free electrons' plasma energy is 5.71 eV (6.5 at 46° from c, 5.7 along b and 4.7 at 26° from a). The plasmon is given for light polarised in the direction in which the crystal conducts best. With the transitions between bands, the lowest plasmon lies at 2.73 eV, where that polarisation's ε₁ rises through zero and ε₂, with the free electrons' part, is 1.1.", "Up to 8 eV, the mean ε₂ of the transitions between bands has a local peak of 46 at 1.0 eV. For light polarised in the direction in which the crystal conducts best, the ε₂ of the transitions between bands is already over 1 at 0.3 eV, the lowest energy that is looked at, so no onset is given. But it falls under 1 higher up. Counting only energies below 5 eV, it stays there longest from 2.20 eV, and that stretch ends at 2.77 eV. It stays under 1 from the plasmon up to 2.77 eV, which is a clear window of 0.04 eV, less than the transitions are smeared by.", "At 633 nm, depending on the polarisation, the reflectance runs from 77 to 87%, a contrast of 10 points.", "Between 0.5 and 5 eV, a small sphere of it in water absorbs with its most prominent peak at 2.38 eV, where its cross-section for each volume is 140 μm² per μm³ and ε is −3.2 + 1.2i for the polarisation that absorbs most. The sphere's plasmon needs ε₁ near −3.5 and a small ε₂.", "From 0.69 eV to 1.04 eV, ε₁ is negative for one polarisation and positive for another. But to count as hyperbolic it has to be larger in size than ε₂ in both, and no such range is 0.05 eV wide. Within that stretch it comes nearest at 0.80 eV, where ε is −71 + 40i at 38° from c and 27 + 30i at 19° from a."]}, "run_times": {"this_property": ["r²SCAN single point with independent-particle optics (12 atoms, 8×8×8 k-mesh, 72 empty bands): 25 min on 16 vCPUs (AMD EPYC)."]}}